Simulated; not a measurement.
{"formula": "ZnS", "space_group": "P3m1", "property": "effective masses", "method": {"name": "r²SCAN without spin–orbit coupling or phonons, as the bare bands' conductivity masses, averaged over each edge's carriers at 300 K", "program": "The DFT code and BoltzTraP2 26.3.1", "known_error": "In our tests against HSE06 with spin–orbit coupling, r²SCAN's mean masses were 8% off for the electrons of 12 semiconductors and 13% off for the holes of nine, which were mostly too light."}, "notes": ["A carrier's mass is the harmonic mean over directions.", "The distance to the next band is the least at one k-point, among the states within 0.1 eV of the edge.", "Spin–orbit coupling splits a degenerate valence top, and can make the holes' density-of-states mass lighter.", "The remaining notes are on the crystal's structure and ground state.", "The gap in r²SCAN is typically 20 to 30% too narrow, by our tests."], "structure": {"cell": {"a": 3.81, "c": 62.275}, "sites": [["Zn", "1a", 0, 0, 0], ["Zn", "1a", 0, 0, 0.1001], ["Zn", "1a", 0, 0, 0.25], ["Zn", "1a", 0, 0, 0.3501], ["Zn", "1a", 0, 0, 0.5], ["Zn", "1a", 0, 0, 0.65], ["Zn", "1a", 0, 0, 0.8], ["Zn", "1b", "1/3", "2/3", 0.15], ["Zn", "1b", "1/3", "2/3", 0.3], ["Zn", "1b", "1/3", "2/3", 0.45], ["Zn", "1b", "1/3", "2/3", 0.6], ["Zn", "1b", "1/3", "2/3", 0.7001], ["Zn", "1b", "1/3", "2/3", 0.85], ["Zn", "1b", "1/3", "2/3", 0.9501], ["Zn", "1c", "2/3", "1/3", 0.05], ["Zn", "1c", "2/3", "1/3", 0.2], ["Zn", "1c", "2/3", "1/3", 0.4], ["Zn", "1c", "2/3", "1/3", 0.55], ["Zn", "1c", "2/3", "1/3", 0.75], ["Zn", "1c", "2/3", "1/3", 0.9], ["S", "1a", 0, 0, 0.0375], ["S", "1a", 0, 0, 0.1375], ["S", "1a", 0, 0, 0.2874], ["S", "1a", 0, 0, 0.3875], ["S", "1a", 0, 0, 0.5375], ["S", "1a", 0, 0, 0.6875], ["S", "1a", 0, 0, 0.8375], ["S", "1b", "1/3", "2/3", 0.1875], ["S", "1b", "1/3", "2/3", 0.3376], ["S", "1b", "1/3", "2/3", 0.4875], ["S", "1b", "1/3", "2/3", 0.6374], ["S", "1b", "1/3", "2/3", 0.7375], ["S", "1b", "1/3", "2/3", 0.8874], ["S", "1b", "1/3", "2/3", 0.9875], ["S", "1c", "2/3", "1/3", 0.0876], ["S", "1c", "2/3", "1/3", 0.2375], ["S", "1c", "2/3", "1/3", 0.4375], ["S", "1c", "2/3", "1/3", 0.5875], ["S", "1c", "2/3", "1/3", 0.7875], ["S", "1c", "2/3", "1/3", 0.9375]], "relaxed_in": "r²SCAN", "starting_structure": "a calculated one from the Materials Project"}, "values": {"electron_mass_mₑ": 0.21, "electron_masses_by_direction_mₑ": {"in the ab plane": 0.21, "along c": 0.23}, "electron_density_of_states_mass_mₑ": 0.2, "effective_density_of_conduction_states_at_300_K_per_cm3": 2.3e+18, "conduction_bottom_at": "Γ", "distance_to_the_next_conduction_band_eV": 0.01, "hole_mass_mₑ": 1.4, "hole_masses_by_direction_mₑ": {"in the ab plane": 1.1, "along c": 2.2}, "hole_density_of_states_mass_mₑ": 1.9, "effective_density_of_valence_states_at_300_K_per_cm3": 6.7e+19, "valence_top_at": "Γ", "distance_to_the_next_valence_band_eV": 0.0}, "measured": ["Measured on ZnS (phase not stated): electron mass 0.28 m_e (at Γ).", "Measured on ZnS (wurtzite, P63mc): electron mass 0.28 m_e (in the basal plane).", "Measured on ZnS (wurtzite, P63mc): electron mass 0.28 m_e (along c).", "Measured on ZnS (phase not stated): electron mass 0.27 m_e (300 K, zincblende and wurtzite not distinguished).", "Measured on ZnS (wurtzite, P63mc): electron mass 0.27 m_e (in the basal plane).", "Measured on ZnS (phase not stated): hole mass 0.59 m_e.", "Measured on ZnS (wurtzite, P63mc): hole mass 0.49 m_e (in the basal plane, 298 K).", "Measured on ZnS (hexagonal): hole mass 1.4 m_e (along c, heavy hole).", "Measured on ZnS (phase not stated): hole mass 0.57 m_e (weighted average).", "Measured on ZnS (wurtzite, P63mc): hole mass 0.48 m_e (in the basal plane, A valence band).", "Measured on ZnS (wurtzite, P63mc): hole mass 1.4 m_e (along c).", "Measured on ZnS (phase not stated): hole mass 0.58 m_e.", "Measured on ZnS (P63mc): hole mass 0.49 m_e (in the basal plane, top)."], "ground_state": {"method": "r²SCAN", "program": "dft", "energy_above_hull_meV_per_atom": 0, "magnetic_order": "none"}, "notes_on_the_results": {"notes": ["Two bands meet at the valence top, to within 5 meV."]}, "run_times": {"this_property": ["r²SCAN single point with band energies, 8 runs (40 atoms, 36 k-points): from 22 s (bands at 16 k-points) to 2.5 min (bands at 160 k-points) on 16 vCPUs, summing to 12 min.", "BoltzTraP2, band interpolation and Boltzmann transport (40 atoms, 29 bands, 162 irreducible k-points): 30 s on 4 vCPUs (AMD EPYC).", "Together these used 3.2 vCPU-hours."]}}